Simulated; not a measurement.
{"formula": "Ti4SiN3", "space_group": "P6_3/mmc", "property": "electric field gradients and quadrupole couplings", "method": {"name": "r²SCAN", "program": "dft", "known_error": "In our tests on 74 crystals, 83 quadrupole couplings of various elements lay typically 10% from the measured ones, and within 25% four times in five, though small ones can be far off."}, "notes": ["The gradients are for atoms at rest. Vzz is the tensor's principal value of largest size. A coupling is the size of eQVzz/h, for the isotope's tabulated quadrupole moment Q (Stone, IAEA, INDC(NDS)-0833, 2021). A site's number counts its element's sites in the structure's order."], "caution": "Some of these results are doubtful; see the notes after them.", "structure": {"cell": {"a": 2.99, "c": 22.506}, "sites": [["Ti", "4e", 0, 0, 0.1604], ["Ti", "4f", "1/3", "2/3", 0.0552], ["Si", "2c", "1/3", "2/3", 0.25], ["N", "2a", 0, 0, 0], ["N", "4f", "1/3", "2/3", 0.6088]], "relaxed_in": "r²SCAN", "starting_structure": "a calculated one from the Open Quantum Materials Database"}, "values": {"sites": {"Ti1": {"Vzz_1e21_V_per_m2": 0.64, "asymmetry": 0.0, "isotope": "49Ti", "quadrupole_coupling_size_MHz": 3.8, "highest_NQR_line_MHz": 0.814}, "Ti2": {"Vzz_1e21_V_per_m2": 0.01}, "Si": {"Vzz_1e21_V_per_m2": -7.9, "asymmetry": 0.0}, "N1": {"Vzz_1e21_V_per_m2": -0.14, "asymmetry": 0.0, "Vzz_axis": "along c", "isotope": "14N", "quadrupole_coupling_size_MHz": 0.07, "highest_NQR_line_MHz": 0.052}, "N2": {"Vzz_1e21_V_per_m2": 0.15, "asymmetry": 0.0, "Vzz_axis": "along c", "isotope": "14N", "quadrupole_coupling_size_MHz": 0.074, "highest_NQR_line_MHz": 0.056}}}, "ground_state": {"method": "r²SCAN", "program": "dft", "energy_above_hull_meV_per_atom": 32, "magnetic_order": "none"}, "notes_on_the_results": {"notes": ["At N2, a coarser mesh of k-points changes the gradient by 7%.", "By Löwdin's projections, N1's p orbital along the axis of Vzz holds 1.44 electrons, and the two across it 1.44 each on average; N2's p orbital along the axis of Vzz holds 1.42 electrons, and the two across it 1.42 each on average. These counts move charge from anions to cations, so they compare only between sites with like neighbours, and to about 0.03 electron. In our tests an imbalance of under 0.2 electron followed the gradient poorly.", "At Ti1, Ti2 and Si, a coarser mesh of k-points may change the gradient by up to a quarter, or by 0.04 × 10²¹ V/m² where it is small.", "At Ti2 the asymmetry comes out as 0.00, and 49Ti's coupling and highest NQR line as 0.074 and 0.016 MHz. Only Vzz is given as a value, and it shows only that the gradient is near zero, since in a metal so small a one may be mostly the k-mesh's noise."]}, "run_times": {"this_property": ["r²SCAN single point with electric field gradients, 2 runs (16 atoms): 5 s (867 k-points) and 8 s (1,323 k-points) on 16 vCPUs (AMD EPYC).", "r²SCAN single point (16 atoms, 867 k-points): 8 s on 16 vCPUs (AMD EPYC).", "Together these used 5.6 vCPU-minutes."]}}